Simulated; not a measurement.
{"property": "capture of carriers at a defect's level", "host": "monoclinic HfO₂", "formula": "HfO2", "space_group": "P2_1/c", "defect": "Sn on a site of Hf next to W on a site of Hf", "symbol": "Sn_Hf–W_Hf", "level": "(-1/-2)", "series": ["Capture at the levels of Sn_Hf–W_Hf in monoclinic HfO₂", "Capture at the (-1/-2) level of Sn_Hf in monoclinic HfO₂, alone and with a neighbouring defect", "Capture at the (-1/-2) level of W_Hf in monoclinic HfO₂, alone and with a neighbouring defect"], "method": "Every value is calculated by DFT, and not measured, in our plane-wave PAW DFT code. Each is under its method's name: the screened hybrid HSE06; DD-r²SCAN, which is r²SCAN with a share of 1/ε∞ = 0.22 of unscreened exact exchange; the middle-range hybrid HISS; or plain r²SCAN, whose gap is too narrow. The cell has 144 sites, on r²SCAN's lattice, with one mean-value k-point and smooth cutoffs centred on 510 eV (HSE06 and HISS) and 540 eV (DD-r²SCAN and r²SCAN). Each charge's start came from a search of many sites, shapes and spins in r²SCAN and HSE06, on an earlier build. HSE06 relaxed those starts. To find two states that a downhill path joins, one charge's structure is then given the other charge and relaxed. Each method relaxed both states at those spins, and followed each along the line through the minima, with closed shells kept unpolarised. Lower electronic states were searched for at both minima's structures, and not at the other points. The points take a looser SCF tolerance than the default, which moved a test's energy by under 0.2 meV. Where the carrier leaves its orbital on the defect, the difference of the two curves is extended as a straight line. Levels have Kumagai and Oba's correction (Phys. Rev. B 89, 195205), and count from that method's own band edges. The ions beyond the cell are added, as a second vibration that a point charge displaces, to the relaxation energies, Huang–Rhys factors, light, barriers and cross-sections. Cross-sections follow Alkauskas, Yan and Van de Walle (Phys. Rev. B 90, 075202), on each method's anharmonic curves. All take HSE06's electron–phonon coupling with the bands within 26 meV of the edge, uncorrected for the cell's charge, and a point charge's Sommerfeld factor at HSE06's harmonic mean mass. That analysis is by our own code. There is no spin–orbit coupling, dispersion term, vibrational entropy or narrowing of the gap by vibrations.", "lab_check": {"result": "This kind missed most of the marks that were set before it was compared with measurements. Only its levels passed. The figures are HSE06's, mostly for Si, Ge and GaN, and no gate oxide or silicon nitride was checked.", "levels": "Passed in HSE06 and DD-r²SCAN, and missed in the other two. 55 of 57 were found, and missed by 0.13 eV on average (10% of the gap), and by up to 0.67. DD-r²SCAN's missed by 0.13, HISS's by 0.18 and r²SCAN's by 0.28. Differences within a host missed by 0.14 eV, which is 90% of their mean size, though those over 0.2 eV had the right sign in 93% of pairs. The only three in oxides (Ga₂O₃ and ZnO) were all about 0.4 eV too shallow (34 to 71% of their depth). HSE06's gaps of GaN and AlN are 8% too narrow, and the other hybrids' 5 to 16% too wide. Oxides' gaps may be further off.", "relaxation_energies": "Missed. 20 were too large by 0.17 eV on average (53% of the measured mean), as an offset and not a factor, and the other hybrids' were larger still. In GaN about 0.07 eV of that comes from how the measured ones are defined. Changes within a host were good to 28%, and those over 0.1 eV had the right sign in 96% of pairs. Ten phonon energies were 37% too low, largely as they leave out the ions beyond the cell.", "light": "Missed. All 16 energies were too low, by 0.45 eV on average (17%; DD-r²SCAN's missed by 12% and HISS's by 11%) and by up to 1.3 in ZnO, though changes over 0.2 eV within a host all had the right sign. Ten widths in GaN were within 11% on average, but their order was unreliable.", "cross_sections": "Missed badly. 30 of 44 got a value. The 16 that release under three times their relaxation energy were off by a median factor of 10, and by up to 10⁵. The other 14 were off by a median factor of about 6,000, and by up to 10¹⁰ or more, nearly all too low, as were all 7 at attractive centres.", "barriers": "Missed. The cross-sections' own had a value for only 11, which missed by 0.02 eV on average, or as much as their size. Of the 16 classical barriers on the curves, 8 were under 0.1 eV, and the rest were 0.12 to 2.3 eV. So a high barrier or a small cross-section here doesn't show that the real capture is slow."}, "known_error": "A random sample, of 69 levels of 25 defects, was repeated in HSE06 in a cell about twice as large, at one k-point. In gaps over 2 eV the levels moved by 0.3% of the gap on average, the relaxation energies by 1.5% of their mean and the barriers by 5% of theirs. In narrower gaps those were 1.3%, 7% and 27%, the last mostly in a few cases. Cross-sections typically moved under twofold, but at worst by over 10⁵ (in Ge). By the later, fuller set of those repeats, about one in nine distances between the minima, and one in seven Huang–Rhys factors, moved by 10% or more. Searching 26 crossings in all coordinates changed their barriers by about 20% of their mean, and lowered 5 by over 0.1 eV. In a small cell, VASP's HSE06 repeated 172 sums of the two relaxation energies to 0.3% of their mean in the wider gaps, and to 0.5% in the narrower. In one more it ended in another electronic state, and was 55% higher. A barrier that rests on an extended curve is rough. Searching 61 defects again, with three times the random moves, found a lower state at 7 of their 183 stable charges (4%).", "definitions": "Q is the mass-weighted distance along the straight line from the higher charge's minimum (x = 0) to the lower's (x = 1). A charge's relaxation energy is its energy at the other's structure above its own minimum. Its phonon energy is from the cell's curvature along Q about that minimum, and its Huang–Rhys factor counts the phonons in its relaxation. A barrier on the curves is the least classical energy at which the two states meet, with the carrier at its band's edge. Tunnelling or a crossing off the line can make a real activation energy far lower, and a repulsive centre's field adds to it. Marcus's is (released − λ)²/4λ, for the mean relaxation energy λ, where the two are within twofold. A capture is inverted if it releases more than the final charge's relaxation energy. Light's energies are vertical ones, between the level and that band's edge. They're given where they lie in the gap and both charges keep the carrier on the defect, and don't show that it glows. A width is at half height, for a Gaussian. It takes one vibration along the line for all those in the cell, and so is narrower than they would give wherever soft and stiff ones both take part. A cross-section is for direct capture by many phonons alone, into one final structure, and is the coefficient over √(3kT/m), with the density-of-states mass. It leaves out capture through excited or hydrogen-like states, other vibrations, Auger capture and light, so a real one can be far larger. The carrier is taken to be in its band, though many oxides trap holes by themselves. A host's atom between the sites, with an empty site beside it, has sometimes just swung aside by about 1 Å, with its bonds whole. A small v is a vacancy.", "notes_with_values_in_HSE06_unless_they_name_another_method": ["In this host HSE06 traps a hole with no defect, about 0.11 eV from its band's edge. So a defect binds one only by as much as its level is deeper than that.", "Some of these results are doubtful; see the notes after them."], "band_gap_eV": {"HSE06": 5.72, "DD-r²SCAN": 6.58, "HISS": 6.58, "r²SCAN": 4.59}, "level_above_valence_band_eV": {"HSE06": 4.32, "DD-r²SCAN": 4.86, "HISS": 5.02, "r²SCAN": 3.63}, "distance_between_the_minima_u½Å": {"HSE06": 1.91, "DD-r²SCAN": 2.03, "HISS": 2.03, "r²SCAN": 1.85}, "longest_move_of_an_atom_Å": {"HSE06": 0.18, "DD-r²SCAN": 0.19, "HISS": 0.19, "r²SCAN": 0.17}, "part_of_each_relaxation_energy_from_ions_beyond_the_cell_eV": 0.28, "states": [{"charge": -1, "net_spin_μB": 1, "structure_in_HSE06": "One Sn lies on a 7-fold site of Hf, with 7 O at 2.09 to 2.51 Å. One W lies on a 7-fold site of Hf, with 7 O at 2.00 to 2.18 Å. Those two atoms are 3.24 Å apart.", "relaxation_energy_eV": {"HSE06": 0.99, "DD-r²SCAN": 1.12, "HISS": 1.2, "r²SCAN": 0.84}, "phonon_energy_meV": {"HSE06": 43, "DD-r²SCAN": 43, "HISS": 45, "r²SCAN": 40}, "Huang_Rhys_factor": {"HSE06": 20.0, "DD-r²SCAN": 23.0, "HISS": 24.0, "r²SCAN": 17.0}}, {"charge": -2, "net_spin_μB": 2, "structure_in_HSE06": "One Sn lies on a 7-fold site of Hf, with 7 O at 2.15 to 2.60 Å. One W lies on a 7-fold site of Hf, with 7 O at 1.97 to 2.20 Å. Those two atoms are 3.25 Å apart.", "relaxation_energy_eV": {"HSE06": 1.04, "DD-r²SCAN": 1.11, "HISS": 1.19, "r²SCAN": 0.88}, "phonon_energy_meV": {"HSE06": 42, "DD-r²SCAN": 42, "HISS": 43, "r²SCAN": 40}, "Huang_Rhys_factor": {"HSE06": 21.0, "DD-r²SCAN": 23.0, "HISS": 24.0, "r²SCAN": 18.0}}], "electron_capture": {"reaction": "Sn_Hf–W_Hf(-1) + e⁻ → Sn_Hf–W_Hf(-2)", "centre": "repulsive", "energy_released_eV": {"HSE06": 1.4, "DD-r²SCAN": 1.72, "HISS": 1.56, "r²SCAN": 0.96}, "barrier_rests_on_an_extended_curve_in": "r²SCAN", "barrier_on_the_curves_eV": {"HSE06": 0.04, "HISS": 0.04, "r²SCAN": 0.0}, "Marcus's_barrier_eV": {"HSE06": 0.04, "DD-r²SCAN": 0.08, "HISS": 0.03, "r²SCAN": 0.0}, "emitted_light_eV": {"HSE06": 0.36, "DD-r²SCAN": 0.6, "HISS": 0.37, "r²SCAN": 0.08}, "absorbed_light_that_frees_the_carrier_eV": {"HSE06": 2.39, "DD-r²SCAN": 2.84, "HISS": 2.76, "r²SCAN": 1.8}, "direct_multiphonon_cross_section_at_300_K_cm²": {"HSE06": 8.2e-17, "DD-r²SCAN": 2e-17, "HISS": 9.2e-17, "r²SCAN": 1.8e-16}, "its_range_among_the_hybrids_in_decades": 0.7, "in_HSE06": {"coupling_eV_per_u½Å": 0.046, "coupling_taken_at": "Sn_Hf–W_Hf(-2)", "Sommerfeld_factor_at_300_K": 0.009, "coefficient_at_300_K_cm³_per_s": 7.6e-10, "cross_section_cm²": {"150 K": 1.8e-17, "450 K": 1.7e-16}, "its_activation_energy_near_300_K_eV": 0.05}}, "hole_capture": {"reaction": "Sn_Hf–W_Hf(-2) + h⁺ → Sn_Hf–W_Hf(-1)", "centre": "attractive", "energy_released_eV": {"HSE06": 4.32, "DD-r²SCAN": 4.86, "HISS": 5.02, "r²SCAN": 3.63}, "barrier_rests_on_an_extended_curve_in": "HSE06, DD-r²SCAN, HISS and r²SCAN", "barrier_on_the_curves_eV": {"HSE06": "over 2.5", "DD-r²SCAN": "over 2.5", "HISS": "over 2.5", "r²SCAN": "over 2.5"}, "Marcus's_barrier_eV": {"HSE06": "over 2.5", "DD-r²SCAN": "over 2.5", "HISS": "over 2.5", "r²SCAN": 2.22}, "emitted_light_eV": {"HSE06": 3.33, "DD-r²SCAN": 3.74, "HISS": 3.82, "r²SCAN": 2.79}, "its_width_at_0_K_eV": {"HSE06": 0.49, "DD-r²SCAN": 0.54, "HISS": 0.57, "r²SCAN": 0.46}, "absorbed_light_that_frees_the_carrier_eV": {"HSE06": 5.36, "DD-r²SCAN": 5.98, "HISS": 6.21, "r²SCAN": 4.51}, "doubts_on_the_cross_section": "In HSE06 the capture releases over three times its relaxation energy, where one vibration gives far too little, and other routes usually take over. An attractive centre often captures much faster through its hydrogen-like states.", "direct_multiphonon_cross_section_at_300_K_cm²": {"HSE06": "under 1e-24", "DD-r²SCAN": "under 1e-24", "HISS": "under 1e-24", "r²SCAN": "under 1e-24"}, "in_HSE06": {"coupling_eV_per_u½Å": 0.001, "coupling_taken_at": "Sn_Hf–W_Hf(-1)", "Sommerfeld_factor_at_300_K": 30.0}}, "agreement_between_methods": {"the_level_lies": {"in the gap's upper half": "HSE06, DD-r²SCAN, HISS and r²SCAN"}, "the_lower_barrier_on_the_curves_is": {"the electron's": "HSE06, DD-r²SCAN, HISS and r²SCAN"}, "the_electron's_capture_is": {"inverted": "HSE06, DD-r²SCAN, HISS and r²SCAN"}, "the_hole's_capture_is": {"inverted": "HSE06, DD-r²SCAN, HISS and r²SCAN"}, "range_of_λ_among_the_hybrids_as_percent_of_its_mean": 16}, "atoms_in_HSE06": {"orbital_that_takes_the_carrier": "By Löwdin's projections at x = 0.5 and one k-point, which can make like atoms differ, it has 45% on Sn1 (mostly s), 7% on W1 (mostly d), 5% on O10 (mostly p), 5% on O1 (mostly p) and 5% on O4 (mostly p), and 3% on the half of the atoms that is furthest from the defect.", "bonds_and_near_distances_that_change_most_Å_from_-1_to_-2": ["O9–Sn1 2.303 → 2.510", "O11–Sn1 2.343 → 2.515", "O10–Sn1 2.311 → 2.469", "O2–Sn1 2.177 → 2.274", "O12–Sn1 2.512 → 2.604", "Hf1–O10 2.158 → 2.079"], "columns": "atom | place at x = 0, in Å from the defect's middle | move to x = 1, in Å | moments at x = 0 and 1, in μB | Bader charges likewise", "nearest_atoms": ["Sn1 | -1.21 0.20 -1.05 | 0.04 -0.01 -0.04 | -0.38 0.01 | 2.09 1.56", "W1 | 1.21 -0.20 1.05 | 0.01 0.00 0.01 | 1.48 1.50 | 2.49 2.47", "O1 | 0.55 -0.86 -0.71 | 0.09 -0.03 0.03 | -0.03 0.04 | -1.30 -1.31", "O2 | -0.47 0.88 0.87 | 0.03 0.02 0.06 | 0.01 0.05 | -1.30 -1.31", "O3 | -0.01 -1.69 1.78 | -0.01 0.00 0.01 | 0.06 0.06 | -1.32 -1.33", "O4 | -0.13 1.81 -1.84 | 0.02 0.10 -0.01 | -0.07 0.00 | -1.34 -1.35", "O5 | 1.81 1.28 2.49 | 0.01 0.01 0.02 | 0.04 0.05 | -1.38 -1.38", "O6 | 2.28 -1.20 2.65 | 0.01 0.00 0.01 | 0.03 0.03 | -1.38 -1.38", "O7 | 2.81 -1.31 0.09 | 0.06 0.00 0.02 | 0.03 0.03 | -1.37 -1.38", "O8 | 2.22 1.34 -0.11 | 0.01 0.01 0.01 | 0.03 0.03 | -1.38 -1.39", "O9 | -2.91 1.40 -0.06 | -0.11 0.07 0.08 | -0.05 0.00 | -1.40 -1.40", "O10 | -2.02 -1.31 -2.61 | -0.09 -0.10 -0.11 | -0.08 0.00 | -1.38 -1.39", "O11 | -2.46 -1.39 0.13 | -0.10 -0.08 0.05 | -0.04 0.00 | -1.39 -1.39", "O12 | -2.52 1.37 -2.85 | -0.04 0.05 -0.07 | -0.04 0.00 | -1.39 -1.39", "Hf1 | -0.89 -2.77 -3.72 | -0.01 0.00 -0.01 | -0.01 0.00 | 2.77 2.76"]}, "curves_in_HSE06": {"columns": "x | Q in u½Å | the cell's energy in eV above its own minimum, of Sn_Hf–W_Hf(-1) | of Sn_Hf–W_Hf(-2). Brackets mark a point that the curve leaves out, as one charge's electrons are changing their state there or before it, and a dash one that wasn't obtained.", "points": ["-2.27 | -4.33 | 3.656 | –", "-1.38 | -2.63 | 1.285 | (2.921)", "-0.86 | -1.63 | 0.577 | (2.176)", "-0.42 | -0.80 | 0.145 | 1.424", "0.00 | 0.00 | 0.000 | 0.753", "0.25 | 0.48 | 0.050 | 0.433", "0.50 | 0.95 | 0.196 | 0.195", "0.75 | 1.43 | 0.424 | 0.049", "1.00 | 1.91 | 0.709 | 0.000", "1.42 | 2.72 | (1.190) | 0.139", "1.88 | 3.59 | – | 0.592", "2.37 | 4.52 | – | 1.387", "2.90 | 5.53 | – | 2.582"]}, "host_crystal": {"primitive_cell_Å": ["5.1136 0.0000 -0.0068", "0.0000 5.1816 0.0000", "-0.8647 0.0000 5.2237"], "supercell_matrix": [[-1, 2, -1], [1, 2, 1], [2, -1, -1]], "nearest_image_Å": 12.4, "means_over_directions_in_r²SCAN": {"optical_permittivity": 4.55, "static_permittivity": 17.6, "mean_longitudinal_optical_phonon_meV": 83}, "masses_of_one_band_and_valley_in_HSE06": {"electron": {"density_of_states": 1.6, "harmonic_mean": 1.3}, "hole": {"density_of_states": 3.1, "harmonic_mean": 2.7}}}, "notes_on_the_results": {"notes_with_values_in_HSE06_unless_they_name_another_method": ["Sn_Hf–W_Hf(-1) is never the lowest charge (a negative U), by at least 0.19 eV: 0 and -2 are equal at 4.51 eV from the valence band's edge.", "Sn_Hf–W_Hf(-1) has opposed moments, and may be a broken-symmetry stand-in for its true spin state."]}, "run_times": ["HSE06 relaxation and search for lower electronic states in our DFT code, 3 runs (144 atoms): 30 to 58 s each on one H100.", "HSE06 in our DFT code: both charges' relaxations, the points of both curves, and the searches for lower electronic states (144 atoms): 280 s on one H100.", "HSE06 relaxation of the perfect supercell, and band edges in the primitive cell, in our DFT code (144 atoms): 19 s on one H200.", "HSE06 electron–phonon couplings with the band edges in our DFT code (144 atoms): 264 s on one H100.", "DD-r²SCAN in our DFT code: both charges' relaxations, the points of both curves, and the searches for lower electronic states (144 atoms): 366 s on one H100.", "DD-r²SCAN relaxation of the perfect supercell, and band edges in the primitive cell, in our DFT code (144 atoms): 17 s on one H200.", "HISS in our DFT code: both charges' relaxations, the points of both curves, and the searches for lower electronic states (144 atoms): 353 s on one H100.", "HISS relaxation of the perfect supercell, and band edges in the primitive cell, in our DFT code (144 atoms): 49 s on one H200.", "r²SCAN in our DFT code: both charges' relaxations, the points of both curves, and the searches for lower electronic states (144 atoms): 1,452 s on 32 vCPUs (AMD EPYC 9755).", "r²SCAN relaxation of the perfect supercell, and band edges in the primitive cell, in our DFT code (144 atoms): 20 s on 32 vCPUs (AMD EPYC)."]}